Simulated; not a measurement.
{"subject": "Diffusion of Mg along the coincidence interface of Mo(110) with β-Si3N4(0001)", "series": ["Solutes and the host's own atoms diffusing along the coincidence interface of Mo(110) with β-Si3N4(0001), in which the moving element changes", "Diffusion of Mg along interfaces of Mo (bcc), in which the liner or cap changes"], "method": "Plane-wave PAW r²SCAN, at a cutoff of 510 eV, with no spin–orbit coupling, zero-point energy, tunnelling or entropy. The periodic cell has 202 sites and one defect, 7.7 Å from its images. Its size is fixed, as are the atoms at its second interface, 13.0 Å away through the Mo and 12.1 Å on the other side. The perfect crystal's cell has 128 sites, and meshes that are about as dense. A learned potential proposed the defect's forms and the hops between them, some of several atoms at once, from 4.5 Å into the Mo, where heights are negative, to 1.0 Å beyond the interface. The guest wasn't tried on the sites of the Si3N4 or inside that, where it may lie lower. An optimiser of ours then relaxed on r²SCAN's forces the forms that might be lowest, and the forms and saddles of the lowest routes, aiming at 0.03 eV/Å, on 3 k-points and with a Gaussian smearing of 0.25 eV. Those runs had no spin. It passed by those of the host's hops that the potential, corrected by the case's DFT results, put about 0.3 eV or more under their route's top. For some lesser hop it found only a path that stays under the route's top, and no saddle. Hops in which atoms pass from site to site in a ring round the cell were left out. Each relaxed hop was traced from end to end, in steps that move no atom by more than about 1 Å, so a short one may have no points but its ends and its top. No frequencies were calculated. Each energy is a single point on 24 k-points, with a search for lower electronic states, extrapolated from a smearing of 0.15 eV. There the program solves a few k-points and interpolates to the rest, and the search's trials take a coarser mesh. The other methods are such single points on r²SCAN's deciding structures, on 24 k-points, scaled to their own volume of Mo: PBEsol (480 eV, lengths × 0.9932) and RPBE (480 eV, lengths × 1.008). Lengths, charges and moments are r²SCAN's. A route is a chain of hops that carries Mg on without end, at least partly along the named direction, and its migration barrier is its highest point over that defect's lowest form. A guest and its vacancy or extra atom travel together, within about half the cell's width, so routes on which they part are left out. Each activation energy counts from the lowest state in its own cell, so where the interface binds the mover it can have a higher one than the crystal and still carry more. An activation energy adds the cost of forming that defect from the lowest state of Mg in the same cell, with the host's atoms taken from or given to the perfect crystal.", "known_errors": "In random cases without a gap, a second search, twice as hard and on another potential, changed the easiest direction's value by 0.03 eV on average (2% of the mean value), and by over 0.1 eV in 4 of 32, and the other direction's by 0.02 eV on average (1% of the mean value), and by over 0.1 eV in 3 of 32. In tests, mostly of metals' grain boundaries, a new search in a cell of about twice the area changed the easiest direction's value by 0.15 eV on average (8% of the mean value), and by over 0.1 eV in 7 of 12, and the other direction's by 0.13 eV on average (6% of the mean value), and by over 0.1 eV in 3 of 11. One ordered boundary or interface at 0 K isn't a real one, which is more disordered and has many routes.", "lab_check": "This sort missed its lab check, of activation energies along wires' interfaces. Differences between liners or caps were off by 0.39 eV, or 128% of their measured size. Real liners and caps are often amorphous, and ours are crystals.", "clean_interface": {"method": "r²SCAN", "surface_cells_of_wire_and_partner": [15, 2], "angle_between_their_shortest_lattice_vectors_deg": 19.5, "wire_strain_percent": 0, "partner_principal_strains_percent": [3.6, 1.5], "wire_thickness_A": 13.0, "partner_thickness_A": 12.1, "wire_atoms_in_a_full_layer": 15, "wire_atoms_added_at_the_interface": 0, "wires_outer_layers": [{"atoms": 15, "spacing_from_the_partners_first_layer_A": 1.93}], "pairs_across_the_interface": {"Mo-N": {"shortest_A": 2.11, "within_2.7_A": {"pairs_per_nm2": 15.2, "mean_A": 2.3}}, "Mo-Si": {"shortest_A": 2.39, "within_3.18_A": {"pairs_per_nm2": 18.0, "mean_A": 2.68}}}, "work_of_parting_one_layer_within_the_wire_J_m2": 5.85, "found_by": "learned potentials' searches over translations and the number of the wire's atoms, with the lowest forms relaxed in r²SCAN. The orientation and termination were chosen, and the interface was kept sharp."}, "doubts": ["Some of these results are doubtful; see the notes after them."], "in_the_perfect_crystal": [{"defect": "Mg on a site", "searched": {"PET-MAD": {"starts": 5, "forms": 1}, "r²SCAN": {"forms": 1}}, "forms": [{"form": "A", "Mg": {"neighbours_A": {"Mo": [2.78, 2.78, 2.78, 2.78, 2.78, 2.78, 2.78, 2.78, 3.12, 3.12, 3.12, 3.12, 3.12, 3.12]}, "next_atom_beyond_those_A": 4.46, "Voronoi_volume_A3": 16.1, "from_the_nearest_Mo_site_A": 0.0, "Bader_charge_e": 1.57}, "over_the_lowest_form_eV": {"r²SCAN": 0.0}}], "lowest_form_over_the_lowest_state_of_Mg_here_eV": {"r²SCAN": 0.0, "PBEsol": 0.0, "RPBE": 0.0}}, {"defect": "Mg in place of Mo, with one Mo vacancy", "searched": {"PET-MAD": {"starts": 25, "forms": 6, "paths": 12}, "r²SCAN": {"forms": 2, "paths": 2}}, "forms": [{"form": "A", "Mg": {"neighbours_A": {"Mo": [2.75, 2.75, 2.75, 2.82, 2.82, 2.82, 2.93, 3.03, 3.03, 3.03, 3.22, 3.22, 3.22]}, "next_atom_beyond_those_A": 4.27, "Voronoi_volume_A3": 18.2, "from_the_nearest_Mo_site_A": 0.19, "Bader_charge_e": 1.55}, "emptiest_Mo_site_before_it_was_emptied": {"neighbours_A": {"Mo": [2.73, 2.73, 2.73, 2.73, 2.73, 2.73, 2.73, 2.73, 3.15, 3.15, 3.15, 3.15, 3.15, 3.15]}, "next_atom_beyond_those_A": 4.46, "Voronoi_volume_A3": 15.6}, "nearest_atom_to_that_site_now_A": 2.54, "Mg_to_that_A": 2.54, "over_the_lowest_form_eV": {"r²SCAN": 0.0}}, {"form": "B", "Mg": {"neighbours_A": {"Mo": [2.78, 2.78, 2.78, 2.78, 2.78, 2.78, 2.78, 2.78, 3.11, 3.11, 3.11, 3.12, 3.13, 3.13]}, "next_atom_beyond_those_A": 4.45, "Voronoi_volume_A3": 16.2, "from_the_nearest_Mo_site_A": 0.01, "Bader_charge_e": 1.57}, "emptiest_Mo_site_before_it_was_emptied": {"neighbours_A": {"Mo": [2.73, 2.73, 2.73, 2.73, 2.73, 2.73, 2.73, 2.73, 3.15, 3.15, 3.15, 3.15, 3.15, 3.15]}, "next_atom_beyond_those_A": 4.46, "Voronoi_volume_A3": 15.6}, "nearest_atom_to_that_site_now_A": 2.68, "Mg_to_that_A": 4.45, "over_the_lowest_form_eV": {"r²SCAN": 0.2}}], "lowest_form_over_the_lowest_state_of_Mg_here_eV": {"r²SCAN": 2.92, "PBEsol": 2.84, "RPBE": 2.62}, "main_hops": [{"hop": 1, "between_forms": ["A", "A"], "atoms_that_move_A": [["Mg", 2.35]], "Mg_at_the_top": {"neighbours_A": {"Mo": [2.71, 2.71, 2.71, 2.71, 2.71, 2.71]}, "next_atom_beyond_those_A": 3.38, "Voronoi_volume_A3": 19.9, "Bader_charge_e": 1.54}, "top_over_its_two_ends_eV": {"r²SCAN": [0.64, 0.64]}, "top_over_the_lowest_form_eV": {"r²SCAN": 0.64}}, {"hop": 2, "between_forms": ["A", "B"], "atoms_that_move_A": [["Mo", 2.66]], "Mo_at_the_top": {"neighbours_A": {"Mo": [2.65, 2.66, 2.66, 2.69, 2.69, 2.7]}, "next_atom_beyond_those_A": 3.14, "Voronoi_volume_A3": 19.2, "Bader_charge_e": 0.04}, "top_over_its_two_ends_eV": {"r²SCAN": [1.4, 1.2]}, "top_over_the_lowest_form_eV": {"r²SCAN": 1.4}}], "lowest_route_in_any_direction": {"hops_in_a_repeat": 7, "repeat_A": 2.74, "highest_hop": 2, "migration_barrier_eV": {"r²SCAN": 1.4, "PBEsol": 1.31, "RPBE": 1.25}}}, {"defect": "Mg as an interstitial, or on a site beside an interstitial Mo atom", "not_calculated": "The learned potential put this defect's forms, and any routes that it found, over 1 eV above another's."}], "at_the_interface": [{"defect": "Mg on a site", "searched": {"PET-MAD": {"starts": 46, "forms": 30}, "r²SCAN": {"forms": 2}}, "forms": [{"form": "A", "Mg": {"height_A": -0.58, "neighbours_A": {"N": [2.45, 3.08, 3.24], "Mo": [2.77, 2.8, 2.88, 2.9, 3.03, 3.08, 3.16, 3.26], "Si": [2.94]}, "next_atom_beyond_those_A": 3.36, "Voronoi_volume_A3": 18.0, "from_the_nearest_Mo_site_A": 0.36, "Bader_charge_e": 1.57}, "over_the_lowest_form_eV": {"r²SCAN": 0.0}}]}, {"defect": "Mg in place of Mo, with one Mo vacancy", "searched": {"PET-MAD": {"starts": 330, "forms": 328, "paths": 400}, "r²SCAN": {"forms": 20, "paths": 12, "further_tops_looked_at": 1}}, "forms": [{"form": "A", "Mg": {"height_A": -0.4, "neighbours_A": {"N": [2.23, 2.48, 2.71], "Mo": [2.8, 2.87]}, "next_atom_beyond_those_A": 2.95, "Voronoi_volume_A3": 17.6, "from_the_nearest_Mo_site_A": 0.55, "Bader_charge_e": 1.61}, "emptiest_Mo_site_before_it_was_emptied": {"height_A": -0.87, "neighbours_A": {"N": [2.23, 2.56], "Si": [2.61, 2.66], "Mo": [2.72, 2.78, 2.8, 2.81, 2.84, 2.94]}, "next_atom_beyond_those_A": 3.13, "Voronoi_volume_A3": 14.8}, "nearest_atom_to_that_site_now_A": 2.11, "Mg_to_that_A": 2.48, "over_the_lowest_form_eV": {"r²SCAN": 0.0}}, {"form": "B", "Mg": {"height_A": -0.69, "neighbours_A": {"N": [2.14]}, "next_atom_beyond_those_A": 2.67, "Voronoi_volume_A3": 18.1, "from_the_nearest_Mo_site_A": 0.32, "Bader_charge_e": 1.58, "moment_muB": 0.01}, "emptiest_Mo_site_before_it_was_emptied": {"height_A": -0.87, "neighbours_A": {"N": [2.23, 2.56], "Si": [2.61, 2.66], "Mo": [2.72, 2.78, 2.8, 2.81, 2.84, 2.94]}, "next_atom_beyond_those_A": 3.13, "Voronoi_volume_A3": 14.8}, "nearest_atom_to_that_site_now_A": 2.14, "Mg_to_that_A": 3.21, "over_the_lowest_form_eV": {"r²SCAN": 1.35}}, {"form": "C", "Mg": {"height_A": -0.77, "neighbours_A": {"N": [2.41], "Si": [2.67], "Mo": [2.81, 2.82, 2.87, 2.88, 2.93, 3.11, 3.14]}, "next_atom_beyond_those_A": 3.19, "Voronoi_volume_A3": 17.8, "from_the_nearest_Mo_site_A": 0.19, "Bader_charge_e": 1.56}, "emptiest_Mo_site_before_it_was_emptied": {"height_A": -1.04, "neighbours_A": {"N": [2.32], "Si": [2.51], "Mo": [2.59, 2.65, 2.66, 2.69, 2.7, 2.8]}, "next_atom_beyond_those_A": 3.11, "Voronoi_volume_A3": 15.3}, "nearest_atom_to_that_site_now_A": 2.26, "Mg_to_that_A": 2.83, "over_the_lowest_form_eV": {"r²SCAN": 1.37}}, {"form": "D", "Mg": {"height_A": -0.75, "neighbours_A": {"N": [2.18]}, "next_atom_beyond_those_A": 2.67, "Voronoi_volume_A3": 18.9, "from_the_nearest_Mo_site_A": 0.26, "Bader_charge_e": 1.57}, "emptiest_Mo_site_before_it_was_emptied": {"height_A": -1.04, "neighbours_A": {"N": [2.29], "Mo": [2.62, 2.62, 2.7, 2.71, 2.8, 2.94, 2.98, 3.04], "Si": [2.67, 2.74]}, "next_atom_beyond_those_A": 3.2, "Voronoi_volume_A3": 15.0}, "nearest_atom_to_that_site_now_A": 2.23, "Mg_to_that_A": 2.72, "over_the_lowest_form_eV": {"r²SCAN": 1.7}}, {"form": "E", "Mg": {"height_A": -0.98, "neighbours_A": {"N": [2.37], "Si": [2.46]}, "next_atom_beyond_those_A": 2.72, "Voronoi_volume_A3": 18.1, "from_the_nearest_Mo_site_A": 0.17, "Bader_charge_e": 1.55}, "emptiest_Mo_site_before_it_was_emptied": {"height_A": -0.94, "neighbours_A": {"N": [2.41], "Mo": [2.69, 2.7, 2.72, 2.79, 2.79, 2.8], "Si": [2.7]}, "next_atom_beyond_those_A": 3.09, "Voronoi_volume_A3": 15.9}, "nearest_atom_to_that_site_now_A": 2.56, "Mg_to_that_A": 2.7, "over_the_lowest_form_eV": {"r²SCAN": 2.38}}], "main_hops": [{"hop": 1, "between_forms": ["E", "C"], "atoms_that_move_A": [["Mg", 2.73]], "Mg_at_the_top": {"height_A": -1.11, "neighbours_A": {"Si": [2.43], "Mo": [2.61, 2.62, 2.68, 2.72]}, "next_atom_beyond_those_A": 3.05, "Voronoi_volume_A3": 19.9, "Bader_charge_e": 1.51}, "top_over_its_two_ends_eV": {"r²SCAN": [0.48, 1.49]}, "top_over_the_lowest_form_eV": {"r²SCAN": 2.86}}, {"hop": 2, "between_forms": ["one that isn't listed", "one that isn't listed"], "atoms_that_move_A": [["Mo", 2.78]], "Mo_at_the_top": {"height_A": -1.07, "neighbours_A": {"N": [2.33, 2.87], "Mo": [2.53, 2.67, 2.69], "Si": [2.54, 2.76], "Mg": [2.76]}, "next_atom_beyond_those_A": 3.13, "Voronoi_volume_A3": 17.7, "Bader_charge_e": 0.24}, "top_over_the_lowest_form_eV": {"r²SCAN": 3.28}}, {"hop": 3, "between_forms": ["B", "D"], "atoms_that_move_A": [["Mo", 3.09]], "Mo_at_the_top": {"height_A": -1.26, "neighbours_A": {"N": [2.35], "Si": [2.44, 2.97], "Mo": [2.48, 2.51, 2.63], "Mg": [2.8]}, "next_atom_beyond_those_A": 3.04, "Voronoi_volume_A3": 17.5, "Bader_charge_e": 0.08}, "top_over_its_two_ends_eV": {"r²SCAN": [2.05, 1.69]}, "top_over_the_lowest_form_eV": {"r²SCAN": 3.39}}], "lowest_route_along_[-111]": {"hops_in_a_repeat": 25, "repeat_A": {"[-111]": 13.64, "[1-12]": 7.72}, "highest_hop": 3, "migration_barrier_eV": {"r²SCAN": 3.39, "PBEsol": 3.54, "RPBE": 3.18}}, "lowest_route_along_[1-12]": {"hops_in_a_repeat": 25, "repeat_A": {"[-111]": 13.64, "[1-12]": 7.72}, "highest_hop": 3, "migration_barrier_eV": {"r²SCAN": 3.39, "PBEsol": 3.54, "RPBE": 3.18}}}, {"defect": "Mg as an interstitial, or on a site beside an interstitial Mo atom", "searched": {"PET-MAD": {"starts": 310, "forms": 105, "paths": 855}, "r²SCAN": {"forms": 23, "paths": 17, "further_tops_looked_at": 28}}, "forms": [{"form": "A", "Mg": {"height_A": 1.3, "neighbours_A": {"N": [2.11, 2.3, 2.35]}, "next_atom_beyond_those_A": 2.62, "Voronoi_volume_A3": 15.2, "from_the_nearest_Mo_site_A": 2.61, "Bader_charge_e": 1.65}, "host_atoms_well_off_their_sites": 1, "over_the_lowest_form_eV": {"r²SCAN": 0.0}}, {"form": "B", "Mg": {"height_A": 1.28, "neighbours_A": {"N": [2.13, 2.29, 2.36]}, "next_atom_beyond_those_A": 2.67, "Voronoi_volume_A3": 15.1, "from_the_nearest_Mo_site_A": 2.61, "Bader_charge_e": 1.66}, "over_the_lowest_form_eV": {"r²SCAN": 0.06}}, {"form": "C", "Mg": {"height_A": 0.54, "neighbours_A": {"N": [1.95, 2.18, 2.33], "Mo": [2.42, 2.56], "Si": [2.56]}, "next_atom_beyond_those_A": 2.59, "Voronoi_volume_A3": 12.0, "from_the_nearest_Mo_site_A": 2.0, "Bader_charge_e": 1.6}, "host_atoms_well_off_their_sites": 1, "over_the_lowest_form_eV": {"r²SCAN": 2.27}}, {"form": "D", "Mg": {"height_A": -0.62, "neighbours_A": {"N": [2.03]}, "next_atom_beyond_those_A": 2.62, "Voronoi_volume_A3": 16.9, "from_the_nearest_Mo_site_A": 0.32, "Bader_charge_e": 1.59}, "Mo_atom_farthest_off_a_site": {"height_A": 0.12, "neighbours_A": {"N": [2.04, 2.31], "Mo": [2.27, 2.44, 2.48, 2.78], "Si": [2.58]}, "next_atom_beyond_those_A": 3.18, "Voronoi_volume_A3": 13.4, "from_the_nearest_Mo_site_A": 1.59}, "Mg_to_that_A": 3.59, "host_atoms_well_off_their_sites": 2, "over_the_lowest_form_eV": {"r²SCAN": 3.87}}, {"form": "E", "Mg": {"height_A": -1.39, "neighbours_A": {"Mo": [2.39, 2.42, 2.61, 2.65, 2.74, 2.83, 2.86, 2.92], "Si": [2.71]}, "next_atom_beyond_those_A": 3.06, "Voronoi_volume_A3": 14.7, "from_the_nearest_Mo_site_A": 0.65, "Bader_charge_e": 1.52}, "Mo_atom_farthest_off_a_site": {"height_A": 0.04, "neighbours_A": {"N": [2.02], "Mo": [2.36, 2.44, 2.66], "Mg": [2.39], "Si": [2.65, 2.66]}, "next_atom_beyond_those_A": 2.9, "Voronoi_volume_A3": 13.9, "from_the_nearest_Mo_site_A": 1.74}, "Mg_to_that_A": 2.39, "host_atoms_well_off_their_sites": 2, "over_the_lowest_form_eV": {"r²SCAN": 5.45}}], "main_hops": [{"hop": 1, "between_forms": ["A", "C"], "atoms_that_move_A": [["Mg", 3.95]], "Mg_at_the_top": {"height_A": 0.99, "neighbours_A": {"N": [1.85, 2.01]}, "next_atom_beyond_those_A": 2.37, "Voronoi_volume_A3": 13.7, "Bader_charge_e": 1.64}, "top_over_its_two_ends_eV": {"r²SCAN": [5.21, 2.94]}, "top_over_the_lowest_form_eV": {"r²SCAN": 5.21}}, {"hop": 2, "between_forms": ["E", "D"], "atoms_that_move_A": [["Mg", 2.53], ["Mo", 2.42], ["Mo", 1.68], ["Mo", 1.55]], "Mg_at_the_top": {"height_A": -1.19, "neighbours_A": {"Mo": [2.41, 2.45, 2.62, 2.63, 2.72, 2.8], "Si": [2.82]}, "next_atom_beyond_those_A": 3.07, "Voronoi_volume_A3": 16.8, "Bader_charge_e": 1.49}, "top_over_its_two_ends_eV": {"r²SCAN": [0.9, 2.48]}, "top_over_the_lowest_form_eV": {"r²SCAN": 6.35}}], "lowest_route_along_[-111]": {"hops_in_a_repeat": 11, "repeat_A": {"[-111]": 13.64, "[1-12]": 7.72}, "highest_hop": 2, "migration_barrier_eV": {"r²SCAN": 6.35, "PBEsol": 6.71, "RPBE": 5.84}}, "lowest_route_along_[1-12]": {"hops_in_a_repeat": 5, "repeat_A": {"[-111]": 0.0, "[1-12]": 7.72}, "highest_hop": 1, "migration_barrier_eV": {"r²SCAN": 5.21, "PBEsol": 5.5, "RPBE": 4.95}}}], "no_result": "These searches give no activation energy along the interface, since its energies there include the clean cell's own gain.", "notes_on_the_results": {"doubts": ["For Mg as an interstitial, or on a site beside an interstitial Mo atom, at the interface: its highest hop along [-111] moves 4 atoms at once, by 8.2 Å in all, in a cell only 7.7 Å wide, so its barrier may depend on that width."]}, "run_times": ["search for forms and paths on the learned potential PET-MAD, 30 runs (127 to 203 atoms): 2 to 4,776 s each on 8 vCPUs (AMD EPYC, Intel Xeon).", "search for forms and paths on the learned potential PET-MAD, 2 runs (201 to 203 atoms): 8,690 to 14,009 s each on 16 vCPUs (AMD EPYC).", "force constants on the learned potential PET-MAD, from which DFT's optimiser starts, 24 runs (201 to 203 atoms): 47 to 479 s each on 8 vCPUs (AMD EPYC, Intel Xeon).", "r²SCAN relaxations of forms, paths and saddles in the DFT code, 27 runs (201 to 203 atoms): 22 to 354 s each on one H100.", "r²SCAN single point, with a search for lower electronic states, in the DFT code, 21 runs (127 to 203 atoms): 34 to 61 s each on one H100.", "PBEsol stresses of the perfect crystal, for its lattice, in the DFT code (1 atoms): 5 s on 16 vCPUs (AMD EPYC).", "PBEsol single point, with a search for lower electronic states, in the DFT code, 9 runs (127 to 203 atoms): 25 to 46 s each on one H100.", "RPBE stresses of the perfect crystal, for its lattice, in the DFT code (1 atoms): 4 s on 16 vCPUs (AMD EPYC).", "RPBE single point, with a search for lower electronic states, in the DFT code, 9 runs (127 to 203 atoms): 19 to 37 s each on one H100.", "r²SCAN single point, with a search for lower electronic states, in the DFT code (202 atoms): 45 s on one H200.", "PBEsol single point, with a search for lower electronic states, in the DFT code (202 atoms): 24 s on one H200.", "RPBE single point, with a search for lower electronic states, in the DFT code (202 atoms): 27 s on one H200.", "r²SCAN relaxations of forms, paths and saddles in the DFT code, 5 runs (127 to 128 atoms): 458 to 2,305 s each on 8 vCPUs (AMD EPYC 9755).", "r²SCAN single point, with a search for lower electronic states, in the DFT code (128 atoms): 387 s on 16 vCPUs (AMD EPYC).", "PBEsol single point, with a search for lower electronic states, in the DFT code (128 atoms): 217 s on 16 vCPUs (AMD EPYC).", "RPBE single point, with a search for lower electronic states, in the DFT code (128 atoms): 160 s on 16 vCPUs (AMD EPYC)."]}